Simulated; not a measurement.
{"formula": "Mg7InGa5", "space_group": "Imm2", "property": "optical response and colour of a metal", "method": {"name": "r²SCAN", "program": "dft", "known_error": "In our tests on 21 metals, its reflectance near 633 nm missed the measured one by 4 percentage points in the median, but by 19 to 28 in copper, TiN and AuAl₂, and in an earlier test by 38 in VN."}, "notes": ["The spectrum is that of independent particles, without local fields or spin–orbit coupling. The free electrons' damping isn't calculated, but taken as 0.1 eV. The transitions between bands are smeared by 0.1 eV, and their lifetimes, which would smooth peaks and dips, are left out.", "A reflectance is a flat surface's at normal incidence, and the colour is that of its mirror reflection in daylight. They and ε are means over polarisations. The film is free-standing and has that mean ε, and the sunlight is AM1.5G. The sphere is far smaller than the wavelength, and a value for a range is a mean over photon energy.", "The lowest plasmon is taken as the first energy at which ε₁ rises through zero with an ε₂ under 2, or under 5 if that zero is sharp. The strongest peak of energy loss can lie far higher. Over 8 eV ε₁ often grazes zero, so the plasmon can be many eV wide, and another zero could have counted. Its energy hasn't been tested against measurement."], "values": {"unscreened_plasma_energy_of_free_electrons_eV": 5.86, "least_unscreened_plasma_energy_over_polarisations_eV": 4.55, "polarisation_of_plasmon_and_onset": "along a", "lowest_plasmon_eV": 12.43, "interband_onset_eV": null, "reflectance_percent": {"450 nm": 83, "550 nm": 83, "633 nm": 84, "650 nm": 85}, "permittivity_at_633_nm": {"ε1": -32, "ε2": 19}, "interband_ε2": {"0.5 eV": 228, "0.75 eV": 120, "1 eV": 74, "1.25 eV": 50, "1.5 eV": 35, "2 eV": 18, "3 eV": 7.1, "5 eV": 1.6}, "plasmonic_quality_−ε1/ε2_at_633_nm": 1.7, "colour_CIELAB": {"L*": 93, "a*": 1, "b*": 0, "C*": 1}, "sunlight_absorbed_by_an_opaque_piece_percent": 15, "daylight_through_a_10_nm_film_percent": 16, "width_of_hyperbolic_range_eV": 0.0, "absorption_of_a_small_sphere_in_water_um2_per_um3": {"400 to 700 nm": 6.6, "700 to 1350 nm": 1.4}, "mean_interband_ε2_from_800_to_2500_nm": 89}, "structure": {"cell": {"a": 5.443, "b": 9.665, "c": 10.11}, "sites": [["Mg", "2a", 0, 0, 0], ["Mg", "2a", 0, 0, 0.2946], ["Mg", "2b", 0, 0.5, 0.3676], ["Mg", "4d", 0, 0.3232, 0.1227], ["Mg", "4d", 0, 0.3395, 0.6351], ["In", "2a", 0, 0, 0.687], ["Ga", "2b", 0, 0.5, 0.8907], ["Ga", "8e", 0.2515, 0.2498, 0.8806]], "relaxed_in": "r²SCAN", "starting_structure": "a calculated one from the Alexandria database"}, "ground_state": {"method": "r²SCAN", "program": "dft", "energy_above_hull_meV_per_atom": 106, "magnetic_order": "none"}, "notes_on_the_results": {"notes": ["The free electrons' plasma energy is 5.86 eV (6.7 along a, 6.1 along b and 4.6 along c). The plasmon is given for light polarised along a, where the crystal conducts best. With the transitions between bands, the lowest plasmon lies at 12.43 eV, where that polarisation's ε₁ rises through zero and ε₂, with the free electrons' part, is 0.07.", "For light polarised along a, the ε₂ of the transitions between bands is already over 1 at 0.3 eV, the lowest energy that is looked at, so no onset is given. A clear window, in which it stays under 1 just above the plasmon, is looked for only where the plasmon lies under 5 eV.", "At 633 nm, depending on the polarisation, it reflects 88% along a, 86% along b and 79% along c, a contrast of 9 points.", "The absorption of a small sphere of it in water has no strong, clear peak between 0.5 and 5 eV, but rises to 98 μm² per μm³ by 5 eV. The sphere's plasmon needs ε₁ near −3.5 and a small ε₂."]}, "run_times": {"this_property": ["r²SCAN single point with independent-particle optics (13 atoms, 256 k-points, 128-point k-mesh for the optics, 153 bands, k·p interpolation between the k-points): 3.4 min on 4 vCPUs (Intel Xeon)."]}}